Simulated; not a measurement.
{"formula": "Cu3RuO6", "space_group": "R-3", "property": "orbital make-up of the electronic states", "method": {"name": "r²SCAN+U (U = 3 eV on Cu), with Löwdin's projections of the states", "program": "our DFT code", "known_error": "In our tests on eleven compounds of Cr to Ni, VASP's U, which acts on other orbitals than our DFT code's, gave the d states 1 to 9 points more of the valence edge, in one made the lowest empty state another band's, and moved the d states' centre up by up to 0.4 eV and the anion's p down by up to 0.6 in the five where those were compared, while another choice of orbitals often changes a share by 10 to 60% of itself."}, "notes": ["Our DFT code projects the states on free atoms' orbitals, made orthogonal by Löwdin's method, and our own script averages over energy, so counts and shares are approximate.", "A shell's centre is the mean energy of the middle 80% of its filled states, over all its element's atoms, and its marks are the means around their 10% and 90% points. Its count includes its share of the bonds, so a formally empty shell has one too.", "What a shell has below the lowest energy that is counted, as in the 2s bands of N, O and F, is left out, so its count can be short.", "Energies are from the Fermi level, and states are counted down to −12 eV. A shell may have gaps between its marks, so its centre is a mean and needn't be a level. Weight in a distant band can pull a mark far out, and the centre too.", "The U lowers the filled states of the shell that it acts on and raises the empty ones, so these figures depend on its size.", "Densities of states are of both spins, and are converged to about 5%, except beside narrow peaks and in dips. Those at the Fermi level are averaged over about 0.1 eV, so beside a steep edge they take in its tail.", "The rest of the states lies in shells that aren't named, such as most elements' outer s, or in no orbital, as between the atoms. Most metals' empty p shells aren't projected on, so their neighbours' counts and shares take in part of that weight.", "The remaining notes are on the crystal's structure and ground state.", "r²SCAN+U can choose the wrong magnetic order, or give one to a crystal that really has none."], "caution": "The crystal's structure or ground state is in some doubt; see the notes after the results.", "values": {"filled_shells": {"Cu 3d": {"electrons_per_atom": 9.2, "centre_eV": -3.73, "lower_mark_eV": -6.0, "upper_mark_eV": -1.7}, "Ru 4d": {"electrons_per_atom": 5.5, "centre_eV": -4.75, "lower_mark_eV": -7.1, "upper_mark_eV": -0.9}, "O 2p": {"electrons_per_atom": 4.9, "centre_eV": -3.58, "lower_mark_eV": -6.7, "upper_mark_eV": -0.9}}, "states_at_the_fermi_level_per_eV_per_atom": 0.25, "mean_states_per_eV_per_atom_in_ranges_from_the_fermi_level": {"−1.5 to 0 eV": 0.63, "−0.3 to 0 eV": 0.24, "0 to 0.3 eV": 0.32, "0 to 1.5 eV": 0.31}, "shares_at_the_fermi_level_percent": {"O 2p": 59, "Ru 4d": 27, "Cu 3d": 10, "the rest": 4}, "states_at_the_fermi_level_per_eV_per_atom_of_its_element": {"Cu 3d": 0.087, "Ru 4d": 0.68, "O 2p": 0.24}}, "structure": {"cell": {"a": 8.759, "c": 9.282}, "sites": [["Cu", "18f", 0.0319, 0.2858, 0.2017], ["Ru", "3a", 0, 0, 0], ["Ru", "3b", 0, 0, 0.5], ["O", "18f", 0.0118, 0.8215, 0.61], ["O", "18f", 0.0196, 0.8334, 0.123]], "relaxed_in": "r²SCAN+U (U = 3 eV on Cu)", "starting_structure": "a calculated one from the Alexandria database"}, "ground_state": {"method": "r²SCAN+U", "program": "our DFT code", "energy_above_hull_meV_per_atom": 85, "magnetic_order": "ferrimagnetic"}, "notes_on_the_results": {"notes": ["Within 1.5 eV of the Fermi level the density of states, per eV and atom and averaged over about 0.1 eV, is highest (0.99) at −1.45 eV. Within 1.5 eV of the Fermi level it is lowest (0.039) at +0.40 eV.", "The remaining notes are on the crystal's structure and ground state.", "The electrons with a U may settle in several states, and this is the lowest that a search found in this cell.", "The crystal comes out as a metal with its U, which suits insulators: a U favours moments, and an order of charges or orbitals that would open a gap can be missed.", "The ground state leaves out spin–orbit coupling, which is strong on Ru, and can change or remove the moments, and with them the order and any gap."]}, "run_times": {"this_property": ["Our DFT code, r²SCAN+U single point with density of states (20 atoms, 6×6×6 k-mesh, 11×11×11 k-mesh for the density of states, spin-polarised): 89 s on 16 vCPUs (AMD EPYC)."]}}